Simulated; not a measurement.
{"formula": "Sc2Pd3Si4", "space_group": "Cmce", "property": "orbital make-up of the electronic states", "method": {"name": "r²SCAN, with Löwdin's projections of the states", "program": "our DFT code", "known_error": "In our tests on 61 crystals, our DFT code and VASP agreed within 0.05 eV on a centre and 1 point on a share nine times in ten, but another choice of orbitals often changes a share by 10 to 60% of itself, and typically moves a centre by 0.1 eV, or by 0.3 for an early metal's d and 0.7 for a metal's p."}, "notes": ["Our DFT code projects the states on free atoms' orbitals, made orthogonal by Löwdin's method, and our own script averages over energy, so counts and shares are approximate.", "A shell's centre is the mean energy of the middle 80% of its filled states, over all its element's atoms, and its marks are the means around their 10% and 90% points. Its count includes its share of the bonds, so a formally empty shell has one too.", "Energies are from the Fermi level, and states are counted down to −12 eV, or −17 for Sc 3d and Si 3p. A shell may have gaps between its marks, so its centre is a mean and needn't be a level. Weight in a distant band can pull a mark far out, and the centre too.", "Densities of states are of both spins, and are converged to about 5%, except beside narrow peaks and in dips. Those at the Fermi level are averaged over about 0.1 eV, so beside a steep edge they take in its tail.", "The rest of the states lies in shells that aren't named, such as most elements' outer s, or in no orbital, as between the atoms. Most metals' empty p shells aren't projected on, so their neighbours' counts and shares take in part of that weight.", "The d shell of Sc is wide enough to take in part of the neighbours' states, so its weight in the filled states and at the Fermi level can be too high."], "structure": {"cell": {"a": 5.457, "b": 14.5, "c": 7.065}, "sites": [["Sc", "8f", 0, 0.1003, 0.4043], ["Pd", "4a", 0, 0, 0], ["Pd", "8e", 0.25, 0.2671, 0.25], ["Si", "8e", 0.25, 0.4351, 0.25], ["Si", "8f", 0, 0.1747, 0.025]], "relaxed_in": "r²SCAN", "starting_structure": "a calculated one from the Alexandria database"}, "values": {"filled_shells": {"Sc 3d": {"electrons_per_atom": 2.0, "centre_eV": -2.19, "lower_mark_eV": -6.6, "upper_mark_eV": -0.3}, "Pd 4d": {"electrons_per_atom": 9.2, "centre_eV": -4.53, "lower_mark_eV": -6.5, "upper_mark_eV": -2.4}, "Si 3p": {"electrons_per_atom": 2.9, "centre_eV": -3.96, "lower_mark_eV": -7.8, "upper_mark_eV": -0.9}}, "states_at_the_fermi_level_per_eV_per_atom": 0.42, "mean_states_per_eV_per_atom_in_ranges_from_the_fermi_level": {"−1.5 to 0 eV": 0.43, "−0.3 to 0 eV": 0.41, "0 to 0.3 eV": 0.4, "0 to 1.5 eV": 0.39}, "shares_at_the_fermi_level_percent": {"Sc 3d": 40, "Si 3p": 28, "Pd 4d": 21, "the rest": 12}, "states_at_the_fermi_level_per_eV_per_atom_of_its_element": {"Sc 3d": 0.74, "Pd 4d": 0.26, "Si 3p": 0.26}}, "ground_state": {"method": "r²SCAN", "program": "our DFT code", "energy_above_hull_meV_per_atom": 72, "magnetic_order": "none"}, "notes_on_the_results": {"notes": ["Within 1.5 eV of the Fermi level the density of states, per eV and atom and averaged over about 0.1 eV, is highest (0.57) at −1.10 eV. Within 1.5 eV of the Fermi level it is lowest (0.32) at +0.60 eV."]}, "run_times": {"this_property": ["Our DFT code, r²SCAN single point with density of states (18 atoms, 245 k-points, 1,690-point k-mesh for the density of states): 86 s on 16 vCPUs (Intel Xeon)."]}}